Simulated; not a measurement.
{"formula": "Li2Fe(PO4)2", "space_group": "P-1", "property": "Bader charges", "method": {"name": "r²SCAN+U (U = 2.5 eV on Fe), with Bader's analysis of the density", "program": "our DFT code", "known_error": "In our tests on over 100 crystals, our DFT code's and VASP's mean charges of an element differed by 0.01 e in the median, and by about 0.3 e at most, in perchlorates, where our DFT code's match a calculation with all the electrons."}, "notes": ["Sites are numbered by element in the order of the structure's list, and are given only where an element's atoms differ by 0.05 e or more.", "A Bader charge is not an oxidation state: in a salt it's usually smaller, and in an alloy it also counts how the atoms share the space.", "Our own script averages the atoms' charges, and gives any maximum of the density on a bond between two like atoms of a non-metal or metalloid to those atoms.", "The remaining notes are on the crystal's structure and ground state.", "In our tests on oxides, the gap in r²SCAN with a U missed measured ones by 0.5 eV on average, and was about as often too wide as too narrow.", "r²SCAN+U can choose the wrong magnetic order, or give one to a crystal that really has none."], "structure": {"cell": {"a": 4.89, "b": 4.875, "c": 6.939, "alpha": 83.46, "beta": 89.16, "gamma": 60.64}, "sites": [["Li", "2i", 0.3061, 0.3878, 0.7152], ["Fe", "1a", 0, 0, 0], ["P", "2i", 0.3526, 0.2808, 0.2401], ["O", "2i", 0.0676, 0.6045, 0.167], ["O", "2i", 0.3269, 0.009, 0.1662], ["O", "2i", 0.3292, 0.2597, 0.4633], ["O", "2i", 0.3374, 0.7325, 0.8187]], "relaxed_in": "r²SCAN+U (U = 2.5 eV on Fe)", "starting_structure": "a calculated one from the Alexandria database"}, "values": {"mean_charges_e": {"Li": 0.91, "Fe": 2.07, "P": 3.88, "O": -1.45}, "charges_of_unlike_sites_e": {"O1": -1.5, "O2": -1.53, "O3": -1.25, "O4": -1.54}, "mean_basin_volumes_Å3": {"Li": 3.1, "Fe": 7.5, "P": 2.8, "O": 15.1}}, "ground_state": {"method": "r²SCAN+U", "program": "our DFT code", "energy_above_hull_meV_per_atom": 80, "magnetic_order": "antiferromagnetic"}, "notes_on_the_results": {"notes": ["The basins leave out 2% of the cell, where the density is under 0.001 electrons per bohr³."]}, "run_times": {"this_property": ["Our DFT code, r²SCAN+U single point with Bader charges (26 atoms, 144 k-points, spin-polarised): 62 s on 16 vCPUs (Intel Xeon)."]}}